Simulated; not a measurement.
{"formula": "Sc2MgAl9", "space_group": "P4/mmm", "property": "relaxed structure and formation energy", "method": {"name": "r²SCAN", "program": "dft", "known_error": "On alloys and other crystals with few anions or none in our tests, it missed measured formation enthalpies by 0.05 eV per atom and volumes by 1.5% on average. Its competing phases and elements may have used any of our builds. Put on one zero, their energies agreed within 0.13 meV per atom in nine of ten, but about one magnetic run in fifty ended in another state."}, "notes": ["A learned potential took the relaxation's first steps, and DFT finished it. No distortion of lower symmetry was looked for, except any that an order of spins or orbitals brings, so the crystal may be unstable against one.", "The hull is built from a list of measured and predicted phases of these elements, in the same method. Most of those were relaxed by a learned potential and then loosely by DFT, which in a few left the potential's cell as it was.", "In our tests the cohesive energies of 22 transition metals missed by 0.4 eV per atom on average, and a compound carries its elements' errors in proportion.", "The states at the Fermi level are averaged over about 0.1 eV.", "A label such as Al1 counts that element's sites, in the structure's order.", "The formation energy is relative to hcp Sc (ferromagnetic in r²SCAN, unlike the real metal; the moments lower that metal by about 40 meV per Sc atom), hcp Mg and fcc Al.", "Our list of phases has no other structure of this formula, so none was compared."], "values": {"formation_energy_eV_per_atom": -0.302, "energy_above_hull_meV_per_atom": 22, "cohesive_energy_eV_per_atom": 3.81, "band_gap_eV": 0.0, "states_at_fermi_level_per_eV_per_atom": 0.36, "unenhanced_sommerfeld_coefficient_mJ_per_K2_per_mol_of_atoms": 0.85, "density_g_per_cm3": 2.88, "volume_Å3_per_atom": 17.14, "magnetic_order": "none", "dimensions_of_bonding": 3, "is_polar": false, "nearest_neighbours_Å": {"Sc–Al": 2.88, "Al–Al": 2.89, "Mg–Al": 2.89}, "neighbours": {"Sc": "12 Al (4 at 2.88, 4 at 2.89 and 4 at 2.91 Å) [cuboctahedron]", "Mg": "12 Al at 2.89 Å [cuboctahedron]", "Al1": "8 Al at 2.89 Å and 4 Mg at 2.89 Å [cuboctahedron]", "Al2": "4 Sc at 2.88 Å and 8 Al at 2.89 Å [cuboctahedron]", "Al3": "4 Sc at 2.89 Å and 8 Al (4 at 2.89 and 4 at 2.90 Å) [cuboctahedron]", "Al4": "2 Mg at 2.89 Å, 8 Al (6 at 2.89 and 2 at 2.90 Å) and 2 Sc at 2.91 Å [cuboctahedron]"}, "lowest_mixture_of_other_formulas": [{"formula": "ScAl3", "space_group": "Pm-3m", "share_of_atoms": 0.667, "formation_energy_eV_per_atom": -0.481, "structure_is_from": "the Materials Project"}, {"formula": "MgAl2", "space_group": "P6_3/mmc", "share_of_atoms": 0.25, "formation_energy_eV_per_atom": -0.012, "structure_is_from": "the Materials Project"}, {"formula": "Al", "share_of_atoms": 0.083}], "energy_above_that_mixture_meV_per_atom": 22}, "structure": {"cell": {"a": 4.087, "c": 12.308}, "sites": [["Sc", "2g", 0, 0, 0.3346], ["Mg", "1a", 0, 0, 0], ["Al", "1c", 0.5, 0.5, 0], ["Al", "2e", 0, 0.5, 0.5], ["Al", "2h", 0.5, 0.5, 0.3335], ["Al", "4i", 0, 0.5, 0.166]], "relaxed_in": "r²SCAN", "before_relaxation": {"source": "a calculated one from the Alexandria database", "space_group": "P4/mmm", "cell": {"a": 4.109, "c": 12.38}, "sites": [["Sc", "2g", 0, 0, 0.3355], ["Mg", "1a", 0, 0, 0], ["Al", "1c", 0.5, 0.5, 0], ["Al", "2e", 0, 0.5, 0.5], ["Al", "2h", 0.5, 0.5, 0.3341], ["Al", "4i", 0, 0.5, 0.1661]]}}, "notes_on_the_results": {"notes": ["The relaxed crystal is itself among the listed phases, one from Alexandria.", "No lower state came from starting with parallel or opposed spins."]}, "run_times": {"relaxation_and_ground_state": ["The learned potential PET-MAD, first guess at the structure, which DFT may not use (12 atoms): 14 s on 4 vCPUs (Intel Xeon).", "r²SCAN single point, 6 runs (12 atoms): from 8 s (144 k-points, light settings) to 16 s (144 k-points, spin-polarised, light settings) on 4 vCPUs (AMD EPYC), summing to 71 s.", "r²SCAN single point, 4 runs (24 atoms, 72 k-points, spin-polarised, light settings): 7 to 9 s each on 16 vCPUs, summing to 31 s.", "r²SCAN relaxation (12 atoms, 243 k-points, 5 steps): 6 s on 16 vCPUs (AMD EPYC).", "r²SCAN single point with band energies (12 atoms, 256 k-points, bands at 130 k-points): 6 s on 16 vCPUs (AMD EPYC).", "Together these used 17 vCPU-minutes."]}}